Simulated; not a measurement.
{"formula": "VRuSb", "space_group": "F-43m", "property": "point defect", "of": {"defect": "Te on Sb's site"}, "method": {"name": "HSE06 supercell at one k-point, with the atoms held where r²SCAN left them after a search in PBEsol, and corrected for its size", "program": "VASP 6.6.1, with our DFT code for the band gap and the permittivities, and pydefect 0.10.1 for the correction"}, "notes": ["Charges from +1 to −1 were calculated, in a supercell of 48 atoms whose images lie 10.4 Å apart. There, at one mean-value k-point, away from Γ, VASP relaxed eleven defect structures with PBEsol, and then, with r²SCAN, the best at each charge that the defect held. A relaxation stops, often at its first step in the second functional, once it is predicted to gain under 4 meV more in the first or 8 meV in the second, and that gain is counted. One that runs out of steps may have up to 50 meV left. The size correction (after Kumagai and Oba) uses a static permittivity of 49.", "Only the nearest neighbours are listed, so longer bonds may be left out."], "caution": "Some of these results are doubtful; see the notes after them.", "structure": {"cell": {"a": 6.007}, "sites": [["V", "4a", 0, 0, 0], ["Ru", "4c", 0.25, 0.25, 0.25], ["Sb", "4b", 0.5, 0.5, 0.5]], "relaxed_in": "r²SCAN", "starting_structure": "a calculated one from the Materials Project"}, "values": {"host_band_gap_eV": 1.16}, "ground_state": {"method": "r²SCAN", "program": "our DFT code", "energy_above_hull_meV_per_atom": 14, "magnetic_order": "none"}, "notes_on_the_results": {"notes": ["VASP then ran HSE06 on two of the defect's structures and on the perfect cell, with the atoms held. Those are the states that were stable in r²SCAN or might become so, and the hybrid hasn't tested any other charge. The valence-band top is the perfect cell's highest level, moved by r²SCAN's step from its k-point to the true top, and the gap of 1.2 eV is HSE06's by our DFT code. These values leave out spin–orbit coupling, which narrows the ground state's gap by 0.03 eV.", "A carrier that is widely spread in r²SCAN isn't shown to be localised in the hybrid. In so small a cell its exchange with itself and the size correction then make its level too deep, so that isn't settled.", "As the Fermi level rises through the gap, the defect's charge seems to go from +1 to 0. (+1/0) isn't settled, and came out 0.33 eV above the valence-band top and 0.83 eV below the conduction-band bottom. No negative state was found to be stable in the gap.", "Counting from the valence-band top, the study from r²SCAN's energies, in the same gap, has (+1/0) shallow, under 0.01 eV from the conduction-band bottom by a hydrogen-like model.", "At a charge of +1, it has 4 Ru at 2.58 Å and 6 V at 3.02 Å, where Sb had 4 Ru at 2.60 Å and 6 V at 3.00 Å. At a charge of 0, with one unpaired electron, it has 4 Ru at 2.58 Å and 6 V at 3.02 Å, where Sb had 4 Ru at 2.60 Å and 6 V at 3.00 Å.", "At a charge of 0 the host's own atoms have taken moments in the hybrid, which the runs without spin lack. That can make it far too stable, so these levels and energies can't be trusted. At a charge of −1 the extra electrons spread widely from each of the search's usual starting structures that settled in PBEsol, whose conduction band lies too low. So four distorted starting structures were relaxed again at a k-point where that band lies 0.35 eV higher. None gave a settled structure with those electrons localised in the gap. A DX centre isn't ruled out.", "The remaining notes are on the crystal's structure and ground state.", "In r²SCAN, a gap as narrow as this crystal's is often half the real one, or less."], "on_the_method": {"known_error": "Twenty donors' levels were 0.13 eV from measured ones on average, but the eight deeper than 0.1 eV were 0.3 off and the worst 1.2."}}, "run_times": {"this_property": ["Our DFT code, r²SCAN single point (3 atoms, 6×6×6 k-mesh): 3 s on 4 vCPUs (AMD EPYC).", "Our DFT code, HSE06 single point with band energies (3 atoms, 7×7×7 k-mesh, bands at 7 k-points): 32 s on 16 vCPUs (AMD EPYC).", "Our DFT code, r²SCAN single point with band energies (3 atoms, 7×7×7 k-mesh, bands at 4 k-points): 3 s on 4 vCPUs (AMD EPYC).", "Our DFT code, r²SCAN DFPT Γ-point phonons, permittivity and Born charges with their ground state (3 atoms, 432 k-points, further k-points of its own for the field's response): 19 s on 4 vCPUs (AMD EPYC).", "pydefect, finite-size charge corrections, 10 runs: 2 to 3 s each on 4 vCPUs (AMD EPYC), summing to 21 s.", "Its runs, timed or not, include those on the perfect crystal, and the semilocal search for the defect's structures."]}}